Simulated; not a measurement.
{"formula": "Co2Sb3Te", "space_group": "Pm", "property": "relaxed structure and formation energy", "method": {"name": "r²SCAN", "program": "dft", "known_error": "On compounds other than oxides and halides in our tests, it missed measured formation enthalpies by 0.06 eV per atom and volumes by 1.6% on average. Its competing phases and elements may have used any of our builds. Put on one zero, their energies agreed within 0.13 meV per atom in nine of ten, but about one magnetic run in fifty ended in another state."}, "notes": ["A learned potential took the relaxation's first steps, and DFT finished it. No distortion of lower symmetry was looked for, except any that an order of spins or orbitals brings, so the crystal may be unstable against one.", "The values with spin–orbit coupling rest on a further run, with no atom moved. All the others leave it out.", "The hull is built from a list of measured and predicted phases of these elements, in the same method. Most of those were relaxed by a learned potential and then loosely by DFT, which in a few left the potential's cell as it was.", "In our tests the cohesive energies of 22 transition metals missed by 0.4 eV per atom on average, and a compound carries its elements' errors in proportion.", "The states at the Fermi level are averaged over about 0.1 eV.", "A label such as Co1 counts that element's sites, in the structure's order.", "Our list of phases has no other structure of this formula, so none was compared.", "r²SCAN puts the magnetic metals Cr, Fe and Co too low in energy beside many of their compounds, so this crystal's energy above the hull may be too high."], "structure": {"cell": {"a": 5.341, "b": 3.672, "c": 6.284, "beta": 90.59}, "sites": [["Co", "1a", 0, 0, 0], ["Co", "1b", 0.4959, 0.5, 0.4974], ["Sb", "1a", 0.2087, 0, 0.6397], ["Sb", "1a", 0.7869, 0, 0.358], ["Sb", "1b", 0.719, 0.5, 0.8531], ["Te", "1b", 0.2887, 0.5, 0.1357]], "relaxed_in": "r²SCAN", "before_relaxation": {"source": "a guess, made by putting other elements into another crystal's structure, and relaxing or resizing it with learned potentials", "space_group": "Pm", "cell": {"a": 5.347, "b": 3.684, "c": 6.263, "beta": 90.66}, "sites": [["Co", "1a", 0, 0, 0], ["Co", "1b", 0.4978, 0.5, 0.4972], ["Sb", "1a", 0.2134, 0, 0.6402], ["Sb", "1a", 0.7872, 0, 0.3588], ["Sb", "1b", 0.7223, 0.5, 0.8529], ["Te", "1b", 0.2891, 0.5, 0.1361]]}}, "values": {"formation_energy_eV_per_atom": -0.134, "energy_above_hull_meV_per_atom": 18, "cohesive_energy_eV_per_atom": 3.36, "band_gap_eV": 0.0, "states_at_fermi_level_per_eV_per_atom": 0.24, "unenhanced_sommerfeld_coefficient_mJ_per_K2_per_mol_of_atoms": 0.56, "density_g_per_cm3": 8.23, "volume_Å3_per_atom": 20.54, "magnetic_order": "none", "formation_energy_with_spin_orbit_eV_per_atom": -0.131, "band_gap_with_spin_orbit_eV": 0.0, "states_at_fermi_level_with_spin_orbit_per_eV_per_atom": 0.23, "dimensions_of_bonding": 3, "is_polar": true, "nearest_neighbours_Å": {"Co–Sb": 2.52, "Co–Te": 2.52}, "neighbours": {"Co1": "4 Sb (2 at 2.53 and 2 at 2.54 Å) and 2 Te at 2.54 Å", "Co2": "1 Te at 2.52 Å and 5 Sb (1 at 2.52, 2 at 2.56 and 2 at 2.57 Å)", "Sb1": "3 Co (1 at 2.53 and 2 at 2.56 Å) and 1 Sb at 2.85 Å", "Sb2": "3 Co (1 at 2.53 and 2 at 2.57 Å) and 1 Sb at 2.85 Å", "Sb3": "3 Co (1 at 2.52 and 2 at 2.54 Å) and 1 Te at 2.92 Å [1 more Te at 3.51 Å]", "Te": "3 Co (1 at 2.52 and 2 at 2.54 Å) and 1 Sb at 2.92 Å [TeCo₃Sb tetrahedron, angles 93 to 124°]"}, "shortest_distances_of_other_pairs_Å": {"Co–Co": 3.67}, "lowest_mixture_of_other_formulas": [{"formula": "CoSbTe", "space_group": "Pmn2_1", "share_of_atoms": 0.5, "formation_energy_eV_per_atom": -0.179, "structure_is_by_analogy": true}, {"formula": "CoSb3", "space_group": "Im-3", "share_of_atoms": 0.444, "formation_energy_eV_per_atom": -0.142, "structure_is_from": "the Materials Project"}, {"formula": "Co", "share_of_atoms": 0.056}], "energy_above_that_mixture_meV_per_atom": 18}, "notes_on_the_results": {"notes": ["The formation energy is relative to ferromagnetic fcc Co (lower in r²SCAN than its usual form), rhombohedral Sb and trigonal Te.", "The relaxed crystal is itself among the listed phases, one built by analogy with a form of Ni₂Sb₃Te.", "No lower state came from starting with parallel or opposed spins."]}, "run_times": {"relaxation_and_ground_state": ["The learned potential PET-OMat, first guess at the structure, which DFT may not use (6 atoms): 8 s on 4 vCPUs (Intel Xeon).", "r²SCAN single point, 7 runs (6 atoms): from 13 s (80 k-points, spin-polarised) to 34 s (700 k-points) on 4 vCPUs (AMD EPYC), summing to 2.5 min.", "r²SCAN single point, 4 runs (12 atoms, spin-polarised, light settings): from 11 s to 19 s (both of those: 144 k-points) on 16 vCPUs (AMD EPYC), summing to 55 s.", "r²SCAN relaxation (6 atoms, 300 k-points, 6 steps): 12 s on 16 vCPUs (AMD EPYC).", "r²SCAN single point with band energies (6 atoms, 360 k-points, bands at 484 k-points): 21 s on 16 vCPUs (AMD EPYC).", "r²SCAN single point with density of states (6 atoms, 160 k-points, 1,280-point k-mesh for the density of states): 15 s on 16 vCPUs (AMD EPYC).", "r²SCAN+SOC single point with density of states (6 atoms, 160 k-points, 1,280-point k-mesh for the density of states): 36 s on 16 vCPUs (AMD EPYC).", "Together these used 48 vCPU-minutes."]}}